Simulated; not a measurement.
{"material": "CuZn(110) on LiNbO₃(11−20) (lithium niobate structure)", "family": "metal films on oxides and halides", "design": {"metal": "CuZn(110)", "substrate": "LiNbO3(11-20)"}, "interface": "CuZn(110) on LiNbO₃(11−20) (lithium niobate structure)", "metal_structure": "caesium chloride", "model": "A clean film on a clean face, at 0 K. It is strained to a common cell with at least six of its atoms to a layer, and never to a smaller one or a multiple of that, even where the two lattices match, so it usually meets the face at many different sites. The work of adhesion is the work to part them, or twice the metal's surface energy if that is less. The contact angle follows from it by the Young–Dupré equation.", "method": "r²SCAN+rVV10 with PAW at 450 eV, in the DFT code. The learned potential PET-MAD searched for the face's reconstruction and the film's placing, and DFT relaxed the lowest that it found, with the ceramic's lower half held and the film's outer layers rigid. There is no dipole correction. Each material's crystal and surface energy, and an insulator's band edges, were calculated once beforehand, and aren't among this design's timed runs.", "check_against_measurements": {"summary": "The work of adhesion was compared with published wetting, mostly read at second hand (Harding 1970, Ogino 1973, Li 1992, Gladkikh 2015, and others). Nearly all is of liquid drops, whose works were divided by 0.78, the median ratio of the liquids' measured tensions to the calculated surface energies. On 46 pairs, changes were 0.73 J/m² off, against 0.84 for predicting none, but changes of substrate alone were no better than predicting none, and Fe, Co and Ni on silica came out about 1 J/m² too low. So the least change is supported only for a change of metal. A single contact angle, fitted to all pairs, does better, at 0.60. Pairs that reacted in the laboratory were left out, though some are allowed here, such as Ti on MgO. The angle was not scored, and the height and the barrier are unchecked. Three pairs that were found later, on Y₂O₃ and BaTiO₃, were missed by 0.4 to 0.6 J/m², and leave those figures nearly as they are. Only 16 of the listed crystals were compared, so the rest are unchecked, as are films of Sb, Bi and compounds.", "properties": {"work of adhesion": {"bar": "missed, with an error in a change of 0.73 J/m² where at most 0.45 was allowed, and 73% of signs right where 80% were needed", "least_change_taken_as_resolved": "0.8 J/m²"}}, "failed": {"a work of adhesion's change between two substrates": "an error in a change of 0.68 J/m², against a bar of 0.45 and 0.60 for predicting no change"}}, "warnings": ["A barrier below about 1 eV may be no barrier at all, since r²SCAN's Fermi level stops near its own conduction edge, which lies up to 0.8 eV below HSE06's.", "There is no Hubbard U, and no spin unless the metal is a magnet, so electrons that pass to the oxide's cations are poorly described.", "The film is perfectly ordered, and none of its elements is let gather at a face. Its contact angle is only formal."], "work_of_adhesion_J_per_m2": 0.74, "work_to_part_J_per_m2": 0.74, "work_to_part_before_sides_relax_J_per_m2": 1.22, "work_to_part_by_PET_MAD_J_per_m2": 0.51, "given_back_as_sides_relax_J_per_m2": {"film": 0.2, "ceramic": 0.29}, "contact_angle_degrees": 123, "metal_surface_energy_J_per_m2": 1.61, "ceramic_surface_energy_mean_of_both_faces_J_per_m2": 1.41, "first_layer_above_highest_ceramic_atom_angstrom": 1.76, "first_layer_to_nearest_ceramic_atom": {"Cu–O": {"least_angstrom": 1.96, "mean_angstrom": 2.62, "film_atoms": 10, "film_atoms_near_the_least": 3, "near_means_within_angstrom": 0.35}, "Cu–Li": {"least_angstrom": 2.91, "mean_angstrom": 3.37, "film_atoms": 10, "film_atoms_near_the_least": 3, "near_means_within_angstrom": 0.35}, "Cu–Nb": {"least_angstrom": 3.07, "mean_angstrom": 3.39, "film_atoms": 10, "film_atoms_near_the_least": 8, "near_means_within_angstrom": 0.35}, "Zn–O": {"least_angstrom": 1.99, "mean_angstrom": 2.41, "film_atoms": 10, "film_atoms_near_the_least": 6, "near_means_within_angstrom": 0.35}, "Zn–Li": {"least_angstrom": 2.92, "mean_angstrom": 3.27, "film_atoms": 10, "film_atoms_near_the_least": 4, "near_means_within_angstrom": 0.35}, "Zn–Nb": {"least_angstrom": 3.05, "mean_angstrom": 3.46, "film_atoms": 10, "film_atoms_near_the_least": 6, "near_means_within_angstrom": 0.35}}, "in_the_top_angstrom_of_a_cell_of_the_bare_face": "3 O, 2 Li and 2 Nb", "area_angstrom2": 122.6, "film_principal_strains": [0.0625, -0.0336], "angle_as_laid_between_film_shortest_in_plane_bond_and_face_shortest_repeat_degrees": 8.7, "k_mesh": [4, 2, 1], "electron_barrier_with_HSE06_edges_eV": 0.66, "ceramic_HSE06_gap_on_its_mesh_eV": 5.07, "barrier_range_over_the_middle_atoms_eV": 0.63, "barrier_definition": "The bulk's HSE06 conduction edge, lined up on the electrostatic potential at the slab's middle atoms, less the slab's r²SCAN+rVV10 Fermi level. The range is the span of those atoms' line-ups. That span is between single sites of a thin, relaxed slab, and isn't the mean's error. In 173 test designs the innermost atoms alone moved the mean by at most about 0.25 eV.", "bulk_HSE06_and_r2SCAN_edges_seconds_on_16_CPUs": 8, "crystals": ["LiNbO₃ is indexed in R3c, with a = 5.114 Å, c = 13.845 Å, as DFT relaxed it. It started from the Crystallography Open Database's entry 2101175, which PET-MAD relaxed first.", "CuZn is indexed in Pm-3m, with a = 2.906 Å, as DFT relaxed it. It started from the Crystallography Open Database's entry 9008814, which PET-MAD relaxed first."], "structure_relaxed_by_PET_MAD": {"cell_angstrom": [[-7.495, 0.0, 0.0], [-1.545, -16.364, 0.0], [0.0, 0.0, 28.671]], "elements": ["O", "O", "O", "O", "O", "O", "O", "O", "O", "Li", "Li", "Li", "Li", "Li", "Li", "Nb", "Nb", "Nb", "Nb", "Nb", "Nb", "O", "O", "O", "O", "O", "O", "O", "O", "O", "O", "O", "O", "O", "O", "O", "O", "O", "O", "Li", "Li", "Li", "Li", "Li", "Li", "Nb", "Nb", "Nb", "Nb", "Nb", "Nb", "O", "O", "O", "O", "O", "O", "O", "O", "O", "O", "O", "O", "O", "O", "O", "O", "O", "O", "Li", "Li", "Li", "Li", "Li", "Li", "Nb", "Nb", "Nb", "Nb", "Nb", "Nb", "O", "O", "O", "O", "O", "O", "O", "O", "O", "O", "O", "O", "O", "O", "O", "O", "O", "O", "Li", "Li", "Li", "Li", "Li", "Li", "Nb", "Nb", "Nb", "Nb", "Nb", "Nb", "O", "O", "O", "O", "O", "O", "O", "O", "O", "Zn", "Zn", "Zn", "Zn", "Zn", "Zn", "Zn", "Zn", "Zn", "Zn", "Cu", "Cu", "Cu", "Cu", "Cu", "Cu", "Cu", "Cu", "Cu", "Cu", "Zn", "Zn", "Zn", "Zn", "Zn", "Zn", "Zn", "Zn", "Zn", "Zn", "Cu", "Cu", "Cu", "Cu", "Cu", "Cu", "Cu", "Cu", "Cu", "Cu", "Zn", "Zn", "Zn", "Zn", "Zn", "Zn", "Zn", "Zn", "Zn", "Zn", "Cu", "Cu", "Cu", "Cu", "Cu", "Cu", "Cu", "Cu", "Cu", "Cu", "Zn", "Zn", "Zn", "Zn", "Zn", "Zn", "Zn", "Zn", "Zn", "Zn", "Cu", "Cu", "Cu", "Cu", "Cu", "Cu", "Cu", "Cu", "Cu", "Cu"], "positions_angstrom": [[-5.663, -9.493, 5.5], [-5.148, -4.038, 5.5], [-6.178, -14.948, 5.5], [-2.151, -5.815, 5.59], [-1.636, -0.36, 5.59], [-2.666, -11.269, 5.59], [-7.847, -7.826, 5.725], [-7.332, -2.372, 5.725], [-8.362, -13.281, 5.725], [-8.387, -10.443, 6.167], [-7.872, -4.988, 6.167], [-8.902, -15.897, 6.167], [-4.532, -10.804, 6.216], [-4.017, -5.349, 6.216], [-5.048, -16.258, 6.216], [-2.118, -7.36, 6.498], [-1.603, -1.906, 6.498], [-2.633, -12.815, 6.498], [-6.047, -8.039, 6.416], [-5.532, -2.584, 6.416], [-6.562, -13.493, 6.416], [-4.104, -7.449, 6.51], [-3.589, -1.994, 6.51], [-4.62, -12.904, 6.51], [-6.34, -5.956, 7.259], [-5.825, -0.501, 7.259], [-6.856, -11.411, 7.259], [-1.911, -9.328, 7.388], [-1.396, -3.874, 7.388], [-2.426, -14.783, 7.388], [-1.617, -6.659, 8.132], [-1.102, -1.205, 8.132], [-2.132, -12.114, 8.132], [-6.449, -8.677, 8.112], [-5.934, -3.222, 8.112], [-6.964, -14.132, 8.112], [-4.396, -10.332, 8.302], [-3.88, -4.878, 8.302], [-4.911, -15.787, 8.302], [-4.627, -8.245, 9.195], [-4.112, -2.791, 9.195], [-5.142, -13.7, 9.195], [-8.176, -8.136, 9.07], [-7.661, -2.682, 9.07], [-8.691, -13.591, 9.07], [-6.409, -10.655, 8.887], [-5.894, -5.2, 8.887], [-6.924, -16.11, 8.887], [-2.608, -10.237, 8.903], [-2.092, -4.782, 8.903], [-3.123, -15.692, 8.903], [-8.118, -10.308, 9.646], [-7.602, -4.854, 9.646], [-8.633, -15.763, 9.646], [-2.762, -8.636, 9.888], [-2.247, -3.182, 9.888], [-3.277, -14.091, 9.888], [-5.348, -6.616, 9.973], [-4.833, -1.161, 9.973], [-5.863, -12.07, 9.973], [-5.618, -9.347, 10.59], [-5.101, -3.886, 10.607], [-6.141, -14.794, 10.596], [-2.51, -5.885, 10.675], [-1.965, -0.448, 10.682], [-3.012, -11.335, 10.684], [-7.872, -7.635, 10.939], [-7.334, -2.149, 10.966], [-8.38, -13.048, 10.942], [-8.526, -10.773, 11.441], [-8.004, -5.315, 11.456], [-8.988, -16.305, 11.406], [-4.807, -10.887, 11.476], [-4.285, -5.429, 11.471], [-3.747, 0.012, 11.455], [-2.361, -7.516, 11.59], [-1.826, -2.108, 11.591], [-2.861, -12.981, 11.557], [-6.105, -7.855, 11.549], [-5.566, -2.406, 11.597], [-6.612, -13.31, 11.571], [-4.151, -7.534, 12.22], [-3.61, -2.075, 12.232], [-4.645, -12.988, 12.203], [-6.337, -5.865, 12.366], [-5.794, -0.417, 12.414], [-6.895, -11.321, 12.392], [-1.933, -9.353, 12.546], [-1.402, -3.916, 12.499], [-2.322, -14.819, 12.449], [-1.638, -6.662, 13.195], [-1.133, -1.205, 13.257], [-2.209, -12.081, 13.243], [-6.462, -8.589, 13.299], [-5.935, -3.096, 13.345], [-6.978, -14.017, 13.318], [-4.466, -10.351, 13.511], [-3.913, -4.824, 13.529], [-4.881, -15.699, 13.417], [-4.64, -8.031, 14.103], [-3.918, -2.477, 14.199], [-4.89, -13.368, 14.16], [-8.156, -8.073, 14.136], [-7.718, -2.64, 14.239], [-8.814, -13.516, 14.281], [-6.455, -10.568, 13.991], [-5.895, -5.109, 13.97], [-6.883, -15.964, 13.98], [-2.627, -10.286, 14.001], [-2.077, -4.812, 14.044], [-3.058, -15.711, 13.891], [-8.169, -10.162, 14.785], [-7.588, -4.751, 14.726], [-8.571, -15.68, 14.802], [-3.071, -8.709, 15.076], [-2.259, -3.25, 15.063], [-3.269, -14.161, 14.962], [-5.439, -6.546, 15.046], [-4.654, -0.911, 15.106], [-5.939, -11.999, 15.023], [-11.044, -9.571, 16.921], [-5.574, -11.546, 16.924], [-8.22, -12.979, 17.149], [-5.398, -16.457, 16.822], [-10.871, -14.519, 16.907], [-8.068, -18.01, 17.035], [-5.183, -21.419, 16.996], [-10.48, -19.412, 16.926], [-7.582, -22.991, 16.949], [-8.34, -8.055, 17.186], [-2.69, -7.011, 15.909], [-6.066, -9.141, 17.184], [-8.434, -10.514, 16.913], [-5.942, -14.086, 17.145], [-10.508, -11.967, 16.931], [-8.188, -15.454, 16.975], [-5.614, -18.969, 17.225], [-10.41, -16.962, 17.077], [-7.708, -20.446, 17.122], [-10.115, -21.967, 16.972], [-4.646, -7.996, 18.906], [-7.328, -9.743, 19.123], [-9.527, -11.395, 19.092], [-7.089, -14.595, 19.148], [-4.467, -12.955, 18.94], [-9.274, -16.281, 19.107], [-6.776, -19.466, 19.205], [-11.755, -17.894, 19.034], [-9.097, -21.192, 19.059], [-11.427, -22.855, 19.011], [-9.785, -8.959, 19.03], [-4.667, -10.476, 19.04], [-6.857, -12.14, 19.018], [-4.433, -15.439, 19.016], [-9.616, -13.877, 19.006], [-6.705, -17.016, 18.921], [-11.601, -20.377, 19.02], [-9.306, -18.747, 19.085], [-6.526, -21.934, 19.048], [-7.125, -7.27, 19.113], [-11.098, -9.535, 21.116], [-6.006, -11.171, 21.116], [-8.409, -12.808, 21.116], [-5.72, -16.08, 21.116], [-10.812, -14.444, 21.116], [-8.123, -17.717, 21.116], [-5.434, -20.989, 21.116], [-10.526, -19.353, 21.116], [-7.837, -22.626, 21.116], [-8.694, -7.898, 21.116], [-3.745, -7.08, 21.116], [-6.148, -8.717, 21.116], [-8.552, -10.353, 21.116], [-5.863, -13.626, 21.116], [-10.954, -11.989, 21.116], [-8.266, -15.262, 21.116], [-5.577, -18.535, 21.116], [-10.669, -16.898, 21.116], [-7.98, -20.171, 21.116], [-10.383, -21.808, 21.116], [-4.947, -7.898, 23.171], [-7.35, -9.535, 23.171], [-9.753, -11.171, 23.171], [-7.064, -14.444, 23.171], [-4.661, -12.808, 23.171], [-9.467, -16.08, 23.171], [-6.778, -19.353, 23.171], [-11.87, -17.717, 23.171], [-9.181, -20.99, 23.171], [-11.584, -22.626, 23.171], [-9.896, -8.717, 23.171], [-4.804, -10.353, 23.171], [-7.207, -11.989, 23.171], [-4.518, -15.262, 23.171], [-9.61, -13.626, 23.171], [-6.921, -16.898, 23.171], [-11.727, -20.171, 23.171], [-9.324, -18.535, 23.171], [-6.635, -21.808, 23.171], [-7.493, -7.08, 23.171]]}, "structure_relaxed_by_DFT": {"cell_angstrom": [[-7.495, 0.0, 0.0], [-1.545, -16.364, 0.0], [0.0, 0.0, 28.671]], "elements": ["O", "O", "O", "O", "O", "O", "O", "O", "O", "Li", "Li", "Li", "Li", "Li", "Li", "Nb", "Nb", "Nb", "Nb", "Nb", "Nb", "O", "O", "O", "O", "O", "O", "O", "O", "O", "O", "O", "O", "O", "O", "O", "O", "O", "O", "Li", "Li", "Li", "Li", "Li", "Li", "Nb", "Nb", "Nb", "Nb", "Nb", "Nb", "O", "O", "O", "O", "O", "O", "O", "O", "O", "O", "O", "O", "O", "O", "O", "O", "O", "O", "Li", "Li", "Li", "Li", "Li", "Li", "Nb", "Nb", "Nb", "Nb", "Nb", "Nb", "O", "O", "O", "O", "O", "O", "O", "O", "O", "O", "O", "O", "O", "O", "O", "O", "O", "O", "Li", "Li", "Li", "Li", "Li", "Li", "Nb", "Nb", "Nb", "Nb", "Nb", "Nb", "O", "O", "O", "O", "O", "O", "O", "O", "O", "Zn", "Zn", "Zn", "Zn", "Zn", "Zn", "Zn", "Zn", "Zn", "Zn", "Cu", "Cu", "Cu", "Cu", "Cu", "Cu", "Cu", "Cu", "Cu", "Cu", "Zn", "Zn", "Zn", "Zn", "Zn", "Zn", "Zn", "Zn", "Zn", "Zn", "Cu", "Cu", "Cu", "Cu", "Cu", "Cu", "Cu", "Cu", "Cu", "Cu", "Zn", "Zn", "Zn", "Zn", "Zn", "Zn", "Zn", "Zn", "Zn", "Zn", "Cu", "Cu", "Cu", "Cu", "Cu", "Cu", "Cu", "Cu", "Cu", "Cu", "Zn", "Zn", "Zn", "Zn", "Zn", "Zn", "Zn", "Zn", "Zn", "Zn", "Cu", "Cu", "Cu", "Cu", "Cu", "Cu", "Cu", "Cu", "Cu", "Cu"], "positions_angstrom": [[-5.663, -9.493, 5.5], [-5.148, -4.038, 5.5], [-6.178, -14.948, 5.5], [-2.151, -5.815, 5.59], [-1.636, -0.36, 5.59], [-2.666, -11.269, 5.59], [-7.847, -7.826, 5.725], [-7.332, -2.372, 5.725], [-8.362, -13.281, 5.725], [-8.387, -10.443, 6.167], [-7.872, -4.988, 6.167], [-8.902, -15.897, 6.167], [-4.532, -10.804, 6.216], [-4.017, -5.349, 6.216], [-5.048, -16.258, 6.216], [-2.118, -7.36, 6.498], [-1.603, -1.906, 6.498], [-2.633, -12.815, 6.498], [-6.047, -8.039, 6.416], [-5.532, -2.584, 6.416], [-6.562, -13.493, 6.416], [-4.104, -7.449, 6.51], [-3.589, -1.994, 6.51], [-4.62, -12.904, 6.51], [-6.34, -5.956, 7.259], [-5.825, -0.501, 7.259], [-6.856, -11.411, 7.259], [-1.911, -9.328, 7.388], [-1.396, -3.874, 7.388], [-2.426, -14.783, 7.388], [-1.617, -6.659, 8.132], [-1.102, -1.205, 8.132], [-2.132, -12.114, 8.132], [-6.449, -8.677, 8.112], [-5.934, -3.222, 8.112], [-6.964, -14.132, 8.112], [-4.396, -10.332, 8.302], [-3.88, -4.878, 8.302], [-4.911, -15.787, 8.302], [-4.627, -8.245, 9.195], [-4.112, -2.791, 9.195], [-5.142, -13.7, 9.195], [-8.176, -8.136, 9.07], [-7.661, -2.682, 9.07], [-8.691, -13.591, 9.07], [-6.409, -10.655, 8.887], [-5.894, -5.2, 8.887], [-6.924, -16.11, 8.887], [-2.608, -10.237, 8.903], [-2.092, -4.782, 8.903], [-3.123, -15.692, 8.903], [-8.118, -10.308, 9.646], [-7.602, -4.854, 9.646], [-8.633, -15.763, 9.646], [-2.762, -8.636, 9.888], [-2.247, -3.182, 9.888], [-3.277, -14.091, 9.888], [-5.348, -6.616, 9.973], [-4.833, -1.161, 9.973], [-5.863, -12.07, 9.973], [-5.625, -9.343, 10.556], [-5.113, -3.881, 10.572], [-6.144, -14.795, 10.56], [-2.508, -5.896, 10.638], [-1.974, -0.442, 10.637], [-3.001, -11.355, 10.639], [-7.875, -7.615, 10.908], [-7.336, -2.14, 10.923], [-8.379, -13.057, 10.914], [-8.531, -10.785, 11.464], [-7.995, -5.336, 11.462], [-8.997, -16.249, 11.475], [-4.812, -10.886, 11.493], [-4.301, -5.416, 11.477], [-3.768, 0.03, 11.468], [-2.365, -7.529, 11.614], [-1.818, -2.079, 11.624], [-2.851, -13.003, 11.607], [-6.127, -7.856, 11.555], [-5.592, -2.4, 11.596], [-6.627, -13.307, 11.573], [-4.161, -7.542, 12.208], [-3.617, -2.079, 12.214], [-4.653, -12.997, 12.187], [-6.314, -5.873, 12.364], [-5.765, -0.425, 12.416], [-6.859, -11.333, 12.382], [-1.956, -9.351, 12.502], [-1.401, -3.906, 12.463], [-2.361, -14.798, 12.5], [-1.634, -6.652, 13.166], [-1.115, -1.17, 13.182], [-2.192, -12.057, 13.187], [-6.494, -8.601, 13.249], [-5.959, -3.109, 13.3], [-6.973, -14.041, 13.269], [-4.489, -10.375, 13.547], [-3.922, -4.857, 13.529], [-4.898, -15.746, 13.539], [-4.686, -8.099, 14.098], [-3.988, -2.528, 14.175], [-5.004, -13.434, 14.132], [-8.09, -7.965, 14.208], [-7.717, -2.594, 14.227], [-8.778, -13.489, 14.231], [-6.469, -10.596, 14.035], [-5.885, -5.14, 14.007], [-6.878, -16.003, 14.035], [-2.638, -10.242, 14.021], [-2.072, -4.787, 14.024], [-3.075, -15.674, 14.048], [-8.194, -10.136, 14.754], [-7.611, -4.762, 14.702], [-8.571, -15.606, 14.784], [-3.069, -8.674, 15.032], [-2.28, -3.228, 15.01], [-3.292, -14.026, 14.909], [-5.554, -6.645, 15.004], [-4.825, -1.041, 15.136], [-6.088, -12.096, 15.012], [-11.109, -9.596, 16.856], [-5.562, -11.493, 16.844], [-8.254, -12.951, 17.085], [-5.412, -16.378, 16.767], [-10.946, -14.509, 16.846], [-8.126, -17.976, 16.942], [-5.306, -21.308, 16.933], [-10.528, -19.376, 16.881], [-7.627, -22.956, 16.924], [-8.362, -8.023, 17.116], [-2.796, -7.005, 16.022], [-6.115, -9.124, 17.079], [-8.48, -10.488, 16.87], [-5.993, -14.024, 17.037], [-10.523, -11.986, 16.857], [-8.202, -15.411, 16.905], [-5.697, -18.869, 17.087], [-10.428, -16.912, 16.884], [-7.758, -20.417, 17.042], [-10.175, -21.912, 16.916], [-4.676, -8.012, 18.793], [-7.355, -9.749, 19.024], [-9.553, -11.393, 19.01], [-7.105, -14.598, 19.046], [-4.49, -12.952, 18.815], [-9.315, -16.283, 18.981], [-6.756, -19.489, 19.096], [-11.766, -17.879, 18.879], [-9.112, -21.191, 18.969], [-11.49, -22.843, 18.882], [-9.817, -8.952, 18.924], [-4.691, -10.483, 18.982], [-6.864, -12.138, 18.909], [-4.463, -15.426, 18.969], [-9.648, -13.874, 18.902], [-6.742, -17.035, 18.842], [-11.625, -20.36, 18.938], [-9.306, -18.746, 18.982], [-6.556, -21.963, 18.99], [-7.165, -7.286, 19.041], [-11.115, -9.54, 21.001], [-6.023, -11.176, 21.001], [-8.426, -12.813, 21.001], [-5.737, -16.085, 21.001], [-10.829, -14.449, 21.001], [-8.14, -17.722, 21.001], [-5.451, -20.994, 21.001], [-10.543, -19.358, 21.001], [-7.854, -22.631, 21.001], [-8.712, -7.904, 21.001], [-3.763, -7.085, 21.001], [-6.166, -8.722, 21.001], [-8.569, -10.358, 21.001], [-5.88, -13.631, 21.001], [-10.972, -11.994, 21.001], [-8.283, -15.267, 21.001], [-5.594, -18.54, 21.001], [-10.686, -16.904, 21.001], [-7.997, -20.176, 21.001], [-10.4, -21.813, 21.001], [-4.964, -7.904, 23.056], [-7.367, -9.54, 23.056], [-9.77, -11.176, 23.056], [-7.082, -14.449, 23.056], [-4.678, -12.813, 23.056], [-9.485, -16.085, 23.056], [-6.796, -19.358, 23.056], [-11.888, -17.722, 23.056], [-9.199, -20.995, 23.056], [-11.602, -22.631, 23.056], [-9.913, -8.722, 23.056], [-4.821, -10.358, 23.056], [-7.224, -11.994, 23.056], [-4.536, -15.267, 23.056], [-9.628, -13.631, 23.056], [-6.938, -16.904, 23.056], [-11.745, -20.176, 23.056], [-9.342, -18.54, 23.056], [-6.653, -21.813, 23.056], [-7.51, -7.085, 23.056]]}, "run_times": ["search of a film's placings with PET-MAD (200 atoms): 203 s on 16 vCPUs (Intel Xeon).", "r²SCAN+rVV10 relaxation of a slab, 5 runs (80 to 200 atoms): 57 to 2,367 s each on 16 vCPUs (AMD EPYC, Intel Xeon).", "r²SCAN+rVV10 levels of a slab (200 atoms): 315 s on 16 vCPUs (Intel Xeon)."]}